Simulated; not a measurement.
{"material": "amorphous Ge₄₇Te₁₉S₁₈Se₁₆", "family": "selector and phase-change alloys", "design": {"base": "Ge", "second": "Te", "second_percent": 19, "third": "Se", "third_percent": 16, "fourth": "S", "fourth_percent": 18}, "nominal_atomic_percent": {"Ge": 47.0, "S": 18.0, "Se": 16.0, "Te": 19.0}, "method": "One cell of this glass, which learned potentials quenched from the melt and DFT then relaxed. One cell's values scatter about the glass's. The melts were cooled under a load, which was chosen to bring six trial glasses near their measured densities. So fast a quench leaves more disorder than a real glass has, and the composition may really crystallise or unmix. VASP then calculated the cells in r²SCAN+rVV10 at one k-point, without spin. A cell counts as relaxed if no force is over 0.15 eV/Å. A learned potential proposes how the ions follow a strain or a field, and directions in which it slides are pinned. That can leave one cell's modulus a fifth too high. The moduli are Voigt's averages, an upper bound. Neighbours are counted within 0.4 Å of the sum of their covalent radii but not across four-membered rings, and their means are over the atoms. The mean bond length averages each kind of bond's median. The formation energy is from the elements' crystals and molecules, whose runs had their own cutoff and k-meshes, with no correction. The electrons' responses are plain r²SCAN's. The spectrum is of independent electrons on a finer mesh, with the empty bands raised by HSE06's shift. Tauc's line is fitted where α is 100,000 to 400,000 per cm. The index is at 1550 nm, from that spectrum alone. The index leaves out the defects' absorption, below the Tauc gap or under 0.25 eV in r²SCAN. A nearly gapless cell's index can be a fifth from the others'.", "check_against_measurements": {"summary": "Against measurements on chalcogenide films and glasses, this method's mean error, and its root-mean-square error in a change, were: density 3% low and 4% (32 cases, and 1 with no value); Young's modulus 14% low and 20% (32 cases); index 7% high and 11% (18 cases); dielectric constant κ 4% high and 24% (8 cases, and 2 with no value); Tauc gap 22% low and 29% (27 cases). Over amorphous materials of all sorts, they were 1% high and 2% for 50 bond lengths, and 1% high and 13% for 53 coordination numbers. Between like materials the Tauc gap did no better than predicting no change. There were too few cases to judge dielectric constant κ. No formation energy or thermal conductivity was compared.", "properties": {"density": {"bar": "met", "least_change_taken_as_resolved": "10%"}, "Young's modulus": {"bar": "missed, with an error in a change of 20%, against a bar of 13% and 44% for predicting no change", "least_change_taken_as_resolved": "22%"}, "refractive index": {"bar": "missed, with an error in a change of 11%, against a bar of 3.5% and 22% for predicting no change", "least_change_taken_as_resolved": "13%"}, "mean bond length": {"bar": "missed, with an error in a change of 2.7% among films, against a bar of 2% and 22% for predicting no change", "least_change_taken_as_resolved": "4%"}, "mean coordination number": {"bar": "missed, with an error in a change of 13% (15% among films), against a bar of 10% and 69% for predicting no change", "least_change_taken_as_resolved": "17%"}}, "failed": {"Tauc gap, between like materials": "an error in a change of 29%, against a bar of 9% and 24% for predicting no change"}}, "atoms_in_the_cell": {"Ge": 47, "S": 18, "Se": 16, "Te": 19}, "density_g_per_cm3": 4.562, "youngs_modulus_gpa": 25.534, "mean_coordination": 2.92, "mean_bond_length_angstrom": 2.466, "formation_energy_ev_per_atom": -0.077, "bulk_modulus_gpa": 21.559, "shear_modulus_gpa": 9.801, "failures": [], "structure_from_the_learned_potential": {"cubic_cell_side_angstrom": 14.09, "positions_angstrom": {"Ge": [[5.904, 7.634, 2.248], [11.142, 9.293, 3.837], [10.521, 7.213, 7.668], [12.273, 5.947, 3.694], [5.211, 3.737, 12.336], [9.974, 10.677, 2.093], [10.152, 3.957, 9.323], [5.198, 10.712, 10.084], [12.038, 6.808, 9.809], [4.802, 0.58, 2.414], [3.978, 11.995, 8.097], [2.703, 8.907, 7.76], [3.464, 6.304, 4.958], [1.779, 3.078, 10.142], [12.642, 0.463, 3.214], [1.239, 6.767, 11.447], [11.458, 7.111, 12.264], [7.227, 9.484, 10.788], [0.832, 11.837, 11.204], [6.986, 6.074, 10.786], [12.961, 3.236, 11.821], [2.542, 10.393, 12.361], [0.767, 3.399, 4.371], [9.424, 10.401, 11.442], [4.517, 3.03, 2.523], [4.966, 13.614, 4.629], [8.046, 0.717, 9.317], [11.676, 1.018, 5.593], [5.478, 1.057, 6.528], [13.737, 13.987, 11.944], [7.167, 11.188, 1.839], [12.992, 12.208, 8.076], [12.092, 11.391, 0.968], [3.302, 3.811, 4.586], [13.098, 9.354, 5.487], [4.508, 10.037, 4.574], [11.655, 13.189, 13.348], [10.304, 11.143, 9.241], [8.785, 4.488, 11.336], [1.21, 0.622, 6.124], [8.996, 0.265, 5.739], [2.588, 1.392, 13.96], [9.055, 0.186, 2.203], [13.565, 9.963, 13.687], [8.621, 6.233, 3.782], [6.545, 4.342, 1.827], [3.499, 8.004, 12.129]], "S": [[3.24, 13.721, 1.117], [0.917, 1.216, 3.726], [4.84, 5.951, 1.371], [5.192, 4.864, 10.273], [13.969, 1.576, 10.276], [9.697, 5.043, 7.439], [4.045, 8.651, 9.961], [12.339, 4.511, 9.79], [11.917, 7.724, 2.383], [10.045, 12.636, 3.378], [11.605, 12.988, 9.592], [13.108, 13.227, 6.05], [8.101, 7.325, 1.862], [13.123, 10.516, 11.541], [0.09, 7.454, 9.642], [5.209, 13.966, 8.392], [1.003, 4.426, 11.99], [1.51, 10.621, 0.27]], "Se": [[3.092, 6.507, 7.246], [7.627, 2.028, 7.069], [10.311, 9.026, 13.187], [3.684, 2.705, 6.683], [6.844, 4.788, 4.294], [8.308, 1.69, 3.8], [0.236, 1.195, 13.885], [13.81, 4.522, 2.524], [10.421, 1.645, 9.035], [2.931, 12.767, 5.522], [5.536, 7.71, 4.663], [1.128, 12.201, 8.838], [12.042, 10.025, 7.708], [2.729, 3.444, 1.004], [10.335, 4.621, 3.609], [4.963, 9.901, 7.023]], "Te": [[11.114, 1.229, 0.869], [13.04, 6.751, 6.092], [13.852, 12.357, 2.584], [6.785, 11.7, 4.523], [7.602, 2.352, 12.041], [1.65, 9.762, 4.643], [13.198, 3.086, 6.4], [7.746, 7.718, 8.909], [8.166, 12.034, 8.227], [9.113, 8.315, 5.282], [6.79, 13.787, 0.858], [1.812, 7.426, 3.264], [6.568, 7.788, 12.702], [13.752, 7.265, 13.646], [4.881, 9.801, 1.324], [3.641, 1.558, 11.533], [9.195, 12.799, 12.456], [10.27, 5.086, 13.371], [4.657, 11.88, 12.375]]}}, "structure_relaxed_by_dft": {"cubic_cell_side_angstrom": 14.086, "positions_angstrom": {"Ge": [[6.065, 7.583, 2.04], [11.234, 9.372, 3.854], [10.596, 7.34, 7.603], [12.387, 6.056, 3.708], [5.225, 3.687, 12.146], [9.957, 10.776, 2.166], [10.348, 3.928, 9.146], [5.278, 10.589, 9.93], [12.016, 6.88, 9.917], [4.738, 0.431, 2.46], [3.844, 11.876, 8.02], [2.673, 8.911, 7.601], [3.514, 6.329, 4.739], [1.663, 3.047, 10.207], [12.082, 0.281, 3.294], [1.204, 6.774, 11.589], [11.419, 7.047, 12.374], [7.21, 9.228, 10.735], [0.789, 11.924, 11.241], [7.03, 5.774, 10.415], [12.877, 3.322, 11.93], [2.527, 10.434, 12.26], [0.875, 3.416, 4.398], [9.382, 10.188, 11.48], [4.674, 2.909, 2.571], [4.757, 13.711, 4.786], [7.471, 0.146, 9.135], [11.467, 1.705, 6.26], [5.212, 1.225, 6.604], [13.649, 14.004, 12.094], [7.158, 10.855, 2.473], [12.888, 12.398, 8.165], [12.074, 11.348, 0.935], [3.369, 3.828, 4.543], [13.279, 9.736, 5.479], [4.532, 10.188, 4.394], [11.511, 13.103, 13.311], [10.367, 11.114, 9.416], [8.821, 4.221, 11.076], [1.029, 0.834, 6.406], [8.79, 0.36, 5.687], [2.538, 1.392, 14.002], [8.925, 0.183, 2.291], [13.64, 9.954, 13.711], [8.706, 6.258, 3.869], [6.732, 4.255, 1.939], [3.486, 8.046, 11.997]], "S": [[3.176, 13.673, 1.099], [1.064, 1.207, 4.067], [5.034, 5.809, 1.294], [5.239, 4.524, 9.94], [13.801, 1.555, 10.428], [9.927, 5.098, 7.309], [3.996, 8.563, 9.774], [12.439, 4.571, 9.825], [11.837, 7.767, 2.352], [10.129, 12.752, 3.51], [11.547, 13.001, 9.829], [12.797, 13.653, 6.286], [8.301, 7.202, 1.867], [13.159, 10.467, 11.565], [0.113, 7.465, 9.76], [5.042, 13.983, 8.453], [1.0, 4.46, 12.082], [1.593, 10.637, 0.244]], "Se": [[3.126, 6.55, 7.041], [7.451, 1.918, 7.2], [10.32, 8.98, 13.305], [3.667, 3.018, 6.811], [6.919, 4.836, 4.431], [8.265, 1.88, 3.734], [0.175, 1.28, 13.992], [13.766, 4.424, 2.565], [10.57, 1.657, 8.643], [2.821, 12.652, 5.631], [5.491, 7.836, 4.429], [1.059, 12.36, 8.88], [12.051, 10.151, 7.884], [2.891, 3.42, 1.02], [10.47, 4.68, 3.786], [4.943, 9.885, 6.836]], "Te": [[10.843, 1.122, 0.758], [13.222, 7.073, 5.997], [13.729, 12.479, 2.56], [6.959, 12.43, 5.091], [7.577, 2.138, 11.896], [1.816, 9.782, 3.967], [13.713, 3.457, 6.692], [7.725, 7.612, 8.688], [8.313, 11.735, 7.995], [9.125, 8.437, 5.272], [6.788, 13.297, 1.109], [1.883, 7.272, 2.931], [6.637, 7.319, 12.464], [13.749, 7.246, 13.768], [5.534, 9.679, 0.624], [3.534, 1.492, 11.546], [9.043, 12.593, 12.467], [10.067, 4.992, 13.252], [4.709, 11.872, 12.23]]}}, "run_times": ["melt and quench on a learned NEP in LAMMPS, and an anneal on PET-MAD-S 1.6, 6 runs (100 atoms): 788 to 903 s each on 4 vCPUs (AMD EPYC, Intel Xeon).", "r²SCAN+rVV10 relaxation in VASP, 6 runs (100 atoms): 446 to 1,576 s each on 16 vCPUs (AMD EPYC, Intel Xeon).", "r²SCAN response to a field in VASP, 4 runs (100 atoms): 1,333 to 2,903 s each on 16 vCPUs (AMD EPYC, Intel Xeon).", "r²SCAN+rVV10 force constants in VASP, 4 runs (100 atoms): 465 to 652 s each on 16 vCPUs (AMD EPYC, Intel Xeon).", "r²SCAN+rVV10 elastic constants in VASP, 6 runs (100 atoms): 697 to 1,370 s each on 16 vCPUs (AMD EPYC, Intel Xeon).", "HSE06 levels in VASP, 4 runs (100 atoms): 116 to 204 s each on 16 vCPUs (AMD EPYC, Intel Xeon).", "r²SCAN optical spectrum in VASP, 4 runs (100 atoms): 331 to 640 s each on 16 vCPUs (AMD EPYC, Intel Xeon)."]}